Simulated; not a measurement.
{"formula": "Pb2CrO5", "space_group": "C2/m", "property": "refractive index and optical absorption", "method": {"name": "r²SCAN by independent particles, moved to HSE06's gap, without excitons, local fields, phonons or spin–orbit coupling", "program": "dft", "known_error": "In our tests on 54 crystals with direct gaps over 1.2 eV, it missed the refractive index measured below the gap by 3% on average, while Abbe numbers were about a quarter too high, and absorption near the edge was often only half the measured."}, "notes": ["If p, d or f levels of Pb form a band edge, spin–orbit coupling mixes them, which can brighten a weak or forbidden transition, though not one that parity forbids, and can shrink the spread between polarisations.", "The chromate ion also absorbs light below this gap, by an excitation within the ion, so the gap is no edge of absorption. The onsets and the Abbe number are then too high, and the index too low.", "The onsets share the error of HSE06's gap. We have no test on chromates, and in our tests on 35 oxides of other early transition metals with wide gaps, HSE06 lay 1.0 eV above the measured edge of absorption on average.", "Coordinates of k are in the reciprocal axes of the conventional cell.", "The remaining notes are on the crystal's structure and ground state.", "The gap in r²SCAN is typically 20 to 30% too narrow, by our tests."], "structure": {"cell": {"a": 13.994, "b": 5.705, "c": 7.16, "beta": 114.59}, "sites": [["Pb", "4i", 0.0197, 0, 0.2656], ["Pb", "4i", 0.3576, 0, 0.8897], ["Cr", "4i", 0.3298, 0, 0.3394], ["O", "4g", 0, 0.2478, 0], ["O", "4i", 0.2044, 0, 0.2944], ["O", "4i", 0.403, 0, 0.5897], ["O", "8j", 0.1458, 0.2681, 0.7692]], "relaxed_in": "r²SCAN", "starting_structure": "a measured one from the Crystallography Open Database"}, "values": {"refractive_index_at_long_wavelengths": 2.28, "electronic_permittivity": 5.19, "refractive_index_at_589_nm": 2.41, "refractive_index_at_589_nm_by_polarisation": {"nearly perpendicular to the bc plane": 2.36, "along b": 2.38, "at 4° from c": 2.5}, "birefringence_at_long_wavelengths": 0.1, "birefringence_at_589_nm": 0.133, "abbe_number": 11, "onset_of_direct_absorption_at_1_per_μm_eV": 3.03, "onset_above_band_gap_eV": 0.38, "onset_of_direct_absorption_at_10_per_μm_eV": 3.19, "direct_absorption_at_589_nm_per_μm": 0, "efficiency_of_an_ideal_solar_cell_0.5_μm_thick_by_direct_absorption_percent": 3.6}, "measured": ["Measured: refractive index 2.65 (phoenicochroite, at 589 nm, greatest principal value).", "Measured: refractive index 2.44 (phoenicochroite, at 589 nm, middle principal value)."], "ground_state": {"method": "r²SCAN", "program": "dft", "energy_above_hull_meV_per_atom": 0, "magnetic_order": "none"}, "notes_on_the_results": {"notes": ["Every transition is moved up by 0.84 eV, which makes the least direct gap 3.01 eV, as in HSE06. The band gap in HSE06 is 2.65 eV, and without phonons nothing is absorbed between the two.", "The transition across r²SCAN's least direct gap, at the zone-boundary point k = (1, 0, −0.5), is weak: its Kane energy 2|p|²/m is 0.32 eV, as a mean over polarisations. The first transition at that point whose mean Kane energy is 1 eV or more lies 1.65 eV higher.", "Some polarisation reaches 1 per μm at 3.01 eV, and at 3.18 eV all of them do, a spread of 0.17 eV. The first polarisation lies perpendicular to the ab plane and the last at 11° from a, 80° apart.", "Up to 10 eV, the mean ε₂, smoothed, has peaks of 2.8 at 3.5 eV, 4.9 at 4.4 eV and 7.8 at 7.3 eV.", "Sunlight (AM1.5G) offers 4.5 mA/cm² above the band gap of 2.65 eV, of which a film 500 nm thick on a mirror, with no reflection at its front, absorbs 1.7 by direct transitions. With only the radiative loss of a perfect absorber with that gap, a film's efficiency would be 3.6%. With so indirect a gap a real film also absorbs with a phonon's help, as silicon does, and could be far more efficient."]}, "run_times": {"this_property": ["HSE06 single point with band energies (16 atoms, 48 k-points, bands at 5 k-points): 38 s on 16 vCPUs (AMD EPYC).", "r²SCAN single point with independent-particle optics, 2 runs (16 atoms, 60 k-points): 24 s (1 k-point for the optics, 35 empty bands) and 4.9 min (64 empty bands) on 4 vCPUs (AMD EPYC).", "Together these used 31 vCPU-minutes."]}}